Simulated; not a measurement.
{"title": "Co-reactant's ligand exchange, on α-cristobalite SiO₂(101) with 4.9 single silanols per nm²: first Zr(NMe₂)₄ binds at O–H and loses NMe₂ as HNMe₂; and in this step H₂O replaces the grafted group's NMe₂ with OH, releasing HNMe₂, helped by one H₂O from the gas, which passes the proton on", "sort": "co-reactant's ligand exchange", "process": "Steps of this sort occur in a co-reactant's half-cycle of atomic layer deposition. These molecules and this surface are one of many combinations that were calculated for comparison, and need not be a working process.", "equation": "O–Zr(NMe₂)₃* + H₂O + H₂O → O–Zr(NMe₂)₂(OH)* + HNMe₂ + H₂O", "notation": "A star marks what is bound to the surface. The atoms before a grafted atom count the surface's hydrogens that its ligands have taken, and it may be bonded to more. NMe₂ is dimethylamido. Energies from the gas include the helping molecule's own adsorption.", "surface": "α-cristobalite SiO₂(101) with 4.9 single silanols per nm², carrying the product of O–H* + Zr(NMe₂)₄ → O–Zr(NMe₂)₃* + HNMe₂. Its Zr atom is bonded to one O and one OH of the face's own", "molecules": ["Zr(NMe₂)₄, tetrakis(dimethylamido)zirconium (TDMAZ)", "H₂O, water", "HNMe₂, dimethylamine"], "series": [{"series": "on α-cristobalite SiO₂(101) with 4.9 single silanols per nm²: first M(NMe₂)₄ binds at O–H and loses NMe₂ as HNMe₂; and in this step H₂O replaces the grafted group's NMe₂ with OH, releasing HNMe₂, helped by one H₂O from the gas, which passes the proton on", "what_changes": "the central atom M", "here": "Zr"}, {"series": "on α-cristobalite SiO₂(101) with 4.9 single silanols per nm²: first ZrL₄ binds at O–H and loses L as HL; and in this step H₂O replaces the grafted group's L with OH, releasing HL, helped by one H₂O from the gas, which passes the proton on", "what_changes": "the ligand L", "here": "NMe₂"}, {"series": "on α-cristobalite SiO₂(101) with 4.9 single silanols per nm²: first a precursor of Zr binds at O–H and loses NMe₂ as HNMe₂; and in this step H₂O replaces the grafted group's NMe₂ with OH, releasing HNMe₂, helped by one H₂O from the gas, which passes the proton on", "what_changes": "the rest of the precursor", "here": "Zr(NMe₂)₄"}, {"series": "on α-cristobalite SiO₂(101) with 4.9 single silanols per nm²: first Zr(NMe₂)₄ binds at O–H and loses NMe₂ as HNMe₂; and in this step H₂O replaces the grafted group's NMe₂ with OH, releasing HNMe₂, with or without a helper, whose own adsorption counts in energies from the gas", "what_changes": "the helping molecule", "here": "one H₂O from the gas, which passes the proton on"}], "method": {"slab": "The slab was cut from the bulk crystal, with two sheets of tetrahedra. Its lowest layers are held at the bulk's places, and their cut bonds are capped with H. Its top was annealed with the learned potential PET-MAD-S 1.6, and r²SCAN+rVV10 then chose among several forms. The cell has r²SCAN+rVV10's own lattice constants. For this record DFT relaxed all but the 40 held atoms of the slab's 139 (ZrSi₃₂C₆H₃₃N₃O₆₄), in a periodic cell of 12.86 by 12.86 Å at 99° (1.63 nm²) that is 27.5 Å high.", "dft": "Plane-wave PAW DFT in our DFT code, with a cutoff of 540 eV (around which the plane waves fade out), the Γ point alone, Gaussian smearing of 0.01 eV and a dipole correction. Each gas is one molecule in a box, at the same cutoff. Structures were converged on r²SCAN+rVV10's own forces, to 0.03 eV/Å unless a doubt says otherwise, by our optimiser, in which a learned potential only chooses the next point. Each energy is then a single point with a search for lower electronic states, magnetic ones included. The values in HSE06-D3(BJ), rev-vdW-DF2, RPBE and ωB97M-V are such single points on r²SCAN+rVV10's structures, and not those methods' own minima or saddles. RPBE has no dispersion term, so can put a state that dispersion binds, as it does a large adsorbed molecule, far too high.", "search": "Paths were searched with the potential PET-MAD (PET-MAD-S 1.6, learned from r²SCAN without spin), with D3(BJ) added. From 3 choices of reacting atoms it relaxed 224 poses with the bonds half made, tried to climb from 32 of them to saddles, and drove the bonds from 20 other starts, and found 50 paths, repeats included. A second learned potential made 159 further searches for saddles and relaxed 200 poses of the adsorbed gas. The path that is given began as the second potential's proposal. 9 of the lowest paths were then tried in DFT. The record gives one that runs downhill from the gas if there is one, and otherwise the lowest, preferring those without side reactions. Each saddle has a negative curvature in DFT, and was followed down on both sides. A lower path, or another reaction altogether, may exist. Any barrier between the gas and the path's start wasn't searched for in DFT.", "zero_point_terms": "They are harmonic, from the vibrations of 14 atoms at and around the reacting bonds, with all the others held. Each is for r²SCAN+rVV10's own states, and needn't suit a method whose value is between others. None is given for a value whose free molecule isn't wholly among those atoms.", "warnings": "The optimiser's points go through the program's interface for dynamics, which can warn of a trajectory's energy whenever the search jumps to an unrelated structure. A real change of electronic state at a given structure shows against its single point, and is then listed as a doubt."}, "known_errors": ["This sort of step missed our check against measurements. Against 4 measured apparent activation energies, of silanes with silica's OH and of water with Al–CH₃, with zero-point terms added, r²SCAN+rVV10 was off by 0.27 eV on average (31% of their mean size), and too low in 2. On the same structures the error was 0.26 eV (30%) in HSE06-D3(BJ), 0.28 eV (33%) in rev-vdW-DF2, 0.48 eV (56%) in RPBE. Of 5 differences over 0.3 eV between those cases, r²SCAN+rVV10 had the right sign in 3, and was off by 0.45 eV (55%) on average. One reference was measured in supercritical CO₂, and one is our slope through two measured rates. No barrier of a metal precursor, or on a nitride, was checked. As a rough test of energies, one molecule's ligand exchanges in r²SCAN+rVV10 released this share of a whole cycle's measured heat, which includes the film's condensation: 72% for Al₂O₃.", "In 97 random steps of this kind, searched with one potential, a second search with twice the tries found a path more than 0.1 eV lower, or one with no barrier, in 16, where barriers averaged 0.9 eV. Three slower ones hadn't ended, and neither search can find a mechanism that wasn't among its routes.", "On our structures, mostly of non-metals, VASP's single points repeated 133 of r²SCAN+rVV10's barriers to 0.008 eV on average (1% of their mean size), and 159 reaction energies to 0.012 eV (1%). A finer k-mesh moved such values by under 0.01 eV on average (under 1%), and by 0.17 eV at most.", "Energies are electronic ones, extrapolated to no smearing, with no zero-point, thermal or entropy terms and no spin–orbit coupling. They hold for this slab and coverage, and the slab's size wasn't varied for this case."], "doubts": ["Some of these results are doubtful; see the notes after them."], "reacting_bonds": {"site_and_mechanism": "at the grafted Zr, with H₂O passing the proton on", "bonds_to_form": ["H141–O143", "H144–N132", "Zr112–O140"], "bonds_to_break": ["O143–H144", "O140–H141"], "bonds_free_to_break_or_stay": ["Zr112–N132"]}, "outcome": "One saddle was found on the path. The path's largest rise is from the path's end to the products apart.", "values": [{"quantity": "barrier", "definition": "The energy of the saddle less that of the path's start.", "eV": {"r²SCAN+rVV10": 0.21, "HSE06-D3(BJ)": 0.26, "rev-vdW-DF2": 0.2, "RPBE": 0.3, "ωB97M-V": 0.36}, "agreement": "The slab's 4 methods with dispersion span 0.16 eV, or 76% of r²SCAN+rVV10's value.", "zero_point_term_to_add_eV": {"r²SCAN+rVV10": -0.14}}, {"quantity": "saddle's energy from the gas", "definition": "The energy of the saddle less that of the reactants apart. It's negative where the saddle lies below the gas's level.", "eV": {"r²SCAN+rVV10": -1.15, "HSE06-D3(BJ)": -0.87, "rev-vdW-DF2": -0.92, "RPBE": 0.16, "ωB97M-V": -0.96}, "agreement": "The slab's 4 methods with dispersion agree on the sign, and span 0.28 eV, or 24% of r²SCAN+rVV10's value. RPBE, without dispersion, has the opposite sign to r²SCAN+rVV10.", "zero_point_term_to_add_eV": {"r²SCAN+rVV10": 0.08}}, {"quantity": "reverse barrier", "definition": "The energy of the saddle less that of the path's end.", "eV": {"r²SCAN+rVV10": 0.61, "HSE06-D3(BJ)": 0.65, "rev-vdW-DF2": 0.58, "RPBE": 0.64, "ωB97M-V": 0.77}, "agreement": "The slab's 4 methods with dispersion span 0.19 eV, or 31% of r²SCAN+rVV10's value.", "zero_point_term_to_add_eV": {"r²SCAN+rVV10": -0.19}}, {"quantity": "largest rise", "definition": "Each method's own largest rise from one state to a later one, between the reactants and the products, among the states that it calculated. In r²SCAN+rVV10 it's from the path's end to the products apart.", "eV": {"r²SCAN+rVV10": 1.16, "HSE06-D3(BJ)": 0.96, "rev-vdW-DF2": 0.93, "RPBE": 0.3, "ωB97M-V": 1.11}, "agreement": "The slab's 4 methods with dispersion span 0.23 eV, or 20% of r²SCAN+rVV10's value."}, {"quantity": "adsorption energy", "definition": "The energy of the path's start less that of the reactants apart. It's negative where the gas binds, before it reacts. Only places near the reacting sites were searched.", "eV": {"r²SCAN+rVV10": -1.36, "HSE06-D3(BJ)": -1.13, "rev-vdW-DF2": -1.12, "RPBE": -0.13, "ωB97M-V": -1.32}, "agreement": "The slab's 4 methods with dispersion agree on the sign, and span 0.24 eV, or 18% of r²SCAN+rVV10's value. RPBE, without dispersion, has the same sign as r²SCAN+rVV10.", "zero_point_term_to_add_eV": {"r²SCAN+rVV10": 0.22}}, {"quantity": "reaction energy", "definition": "The energy of the products apart less that of the reactants apart. It's negative where the step releases energy. The surface after was relaxed from this path's end, and may not be in its lowest form.", "eV": {"r²SCAN+rVV10": -0.6, "HSE06-D3(BJ)": -0.55, "rev-vdW-DF2": -0.56, "RPBE": -0.9, "ωB97M-V": -0.62}, "agreement": "The slab's 4 methods with dispersion agree on the sign, and span 0.07 eV, or 12% of r²SCAN+rVV10's value. RPBE, without dispersion, has the same sign as r²SCAN+rVV10."}, {"quantity": "reaction energy before anything leaves", "definition": "The energy of the path's end less that of the reactants apart.", "eV": {"r²SCAN+rVV10": -1.76, "HSE06-D3(BJ)": -1.51, "rev-vdW-DF2": -1.49, "RPBE": -0.48, "ωB97M-V": -1.73}, "agreement": "The slab's 4 methods with dispersion agree on the sign, and span 0.27 eV, or 15% of r²SCAN+rVV10's value. RPBE, without dispersion, has the same sign as r²SCAN+rVV10.", "zero_point_term_to_add_eV": {"r²SCAN+rVV10": 0.26}}, {"quantity": "desorption energy of what leaves", "definition": "The energy of the products apart less that of the path's end. It includes the surface's relaxation afterwards, and no barrier to it was searched for.", "eV": {"r²SCAN+rVV10": 1.16, "HSE06-D3(BJ)": 0.96, "rev-vdW-DF2": 0.93, "RPBE": -0.42, "ωB97M-V": 1.11}, "agreement": "The slab's 4 methods with dispersion agree on the sign, and span 0.23 eV, or 20% of r²SCAN+rVV10's value. RPBE, without dispersion, has the opposite sign to r²SCAN+rVV10."}], "rate_constants": {"about": "log₁₀ of rates in s⁻¹ over one saddle at one site, by harmonic transition-state theory. Each takes its method's energies, and r²SCAN+rVV10's quantum vibrations of the atoms that the zero-point terms cover, with those under 50 cm⁻¹ raised to that. The spread is that of the methods with dispersion. It isn't the whole error, since tunnelling, other paths, anharmonic motion and the other atoms' entropy are left out. None is given where a barrier is too low for the theory, or from a molecule that the method binds by under 3kT. They haven't been checked against measurements, and aren't rates of growth or etching.", "tables": [{"of": "From the path's start over the saddle. The molecule can desorb instead, so this doesn't rank gases by how readily they react. The products lie above this saddle, so the whole step can be far slower.", "rates": [{"celsius": 100, "log10_per_second": {"r²SCAN+rVV10": 11.3, "HSE06-D3(BJ)": 10.6, "rev-vdW-DF2": 11.4, "RPBE": null, "ωB97M-V": 9.3}, "spread_in_decades": 2.1}, {"celsius": 200, "log10_per_second": {"r²SCAN+rVV10": 11.5, "HSE06-D3(BJ)": 10.9, "rev-vdW-DF2": 11.6, "RPBE": null, "ωB97M-V": 9.9}, "spread_in_decades": 1.7}, {"celsius": 300, "log10_per_second": {"r²SCAN+rVV10": 11.6, "HSE06-D3(BJ)": 11.2, "rev-vdW-DF2": 11.7, "RPBE": null, "ωB97M-V": 10.3}, "spread_in_decades": 1.4}, {"celsius": 400, "log10_per_second": {"r²SCAN+rVV10": 11.7, "HSE06-D3(BJ)": 11.3, "rev-vdW-DF2": 11.8, "RPBE": null, "ωB97M-V": 10.6}, "spread_in_decades": 1.2}]}, {"of": "Backwards from the path's end over the saddle. The molecule can desorb instead, so this doesn't rank gases by how readily they react.", "rates": [{"celsius": 100, "log10_per_second": {"r²SCAN+rVV10": 6.8, "HSE06-D3(BJ)": 6.3, "rev-vdW-DF2": 7.2, "RPBE": null, "ωB97M-V": 4.6}, "spread_in_decades": 2.6}, {"celsius": 200, "log10_per_second": {"r²SCAN+rVV10": 8.0, "HSE06-D3(BJ)": 7.6, "rev-vdW-DF2": 8.3, "RPBE": null, "ωB97M-V": 6.3}, "spread_in_decades": 2.0}, {"celsius": 300, "log10_per_second": {"r²SCAN+rVV10": 8.8, "HSE06-D3(BJ)": 8.5, "rev-vdW-DF2": 9.1, "RPBE": null, "ωB97M-V": 7.4}, "spread_in_decades": 1.7}, {"celsius": 400, "log10_per_second": {"r²SCAN+rVV10": 9.4, "HSE06-D3(BJ)": 9.1, "rev-vdW-DF2": 9.6, "RPBE": null, "ωB97M-V": 8.2}, "spread_in_decades": 1.4}]}]}, "notes": ["A separate search over sites and conformers found no product of this equation alone that lies more than 0.05 eV below this path's."], "states": {"about": "All of these are r²SCAN+rVV10's, unless a key names another method. An atom's number is its place in the cell, and a bonded neighbour is any atom within about 1.3 times the sum of the covalent radii, which at a saddle can be a mere contact. Energies count from the surface before the step, with any arriving gas far away. An imaginary wavenumber is from DFT's curvature along a direction that the optimiser's model gave, so its size is a lower limit. Stiff vibrations are the harmonic ones above 1300 cm⁻¹, of the atoms around the reacting bonds alone. A slab's gap and edges are those of the whole thin slab at its k-points, surface states and underside included, so they aren't the material's own. Where a molecule has no bound empty level, its LUMO is a state of its box. The dipole is the whole cell's, and is positive where its positive end is on top.", "in_order": [{"state": "the surface before the step", "is": "a minimum", "lengths_Å": {"Zr112–N132": 2.04}, "bonded_neighbours_Å": {"Zr112": "O98 2.01, O104 2.57, N132 2.04, N114 2.05, N123 2.15", "N132": "C133 1.44, C131 1.45, Zr112 2.04"}, "bader_charges_e": {"Zr112": 2.47, "N132": -1.24}, "gap_eV": {"r²SCAN+rVV10": 3.81, "HSE06-D3(BJ)": 4.58}, "band_edges_from_the_vacuum_eV": {"r²SCAN+rVV10": {"highest_filled": -4.99, "lowest_empty": -1.18}, "HSE06-D3(BJ)": {"highest_filled": -5.61, "lowest_empty": -1.03}}, "dipole_e_Å": 0.34}, {"state": "the first arriving gas", "is": "a molecule of H₂O", "lengths_Å": {"O140–H141": 0.96}, "stiff_vibrations_per_cm": [1642, 3811, 3913], "bonded_neighbours_Å": {"O140": "H141 0.96, H142 0.96", "H141": "O140 0.96"}, "bader_charges_e": {"O140": -1.13, "H141": 0.57}, "homo_lumo_gap_eV": {"r²SCAN+rVV10": 7.22, "HSE06-D3(BJ)": 7.97}}, {"state": "the second arriving gas", "is": "a molecule of H₂O", "lengths_Å": {"O143–H144": 0.96}, "stiff_vibrations_per_cm": [1642, 3811, 3913], "bonded_neighbours_Å": {"O143": "H144 0.96, H145 0.96", "H144": "O143 0.96"}, "bader_charges_e": {"O143": -1.13, "H144": 0.57}, "homo_lumo_gap_eV": {"r²SCAN+rVV10": 7.22, "HSE06-D3(BJ)": 7.97}}, {"state": "the path's start", "is": "a minimum", "energy_eV": -1.36, "lengths_Å": {"H141–O143": 1.81, "H144–N132": 1.91, "Zr112–O140": 2.32, "O143–H144": 0.99, "O140–H141": 0.98, "Zr112–N132": 2.09}, "stiff_vibrations_per_cm": [1628, 1662, 3258, 3415, 3573, 3781], "bonded_neighbours_Å": {"Zr112": "O98 2.07, O140 2.32, O104 2.49, N132 2.09, N114 2.11, N123 2.15", "N132": "C133 1.45, C131 1.46, Zr112 2.09", "O140": "H142 0.97, H141 0.98, Zr112 2.32", "H141": "O140 0.98", "O143": "H145 0.97, H144 0.99", "H144": "O143 0.99"}, "bader_charges_e": {"Zr112": 2.55, "N132": -1.25, "O140": -1.28, "H141": 0.64, "O143": -1.21, "H144": 0.6, "sum over the atoms from the gas": -0.02}, "gap_eV": {"r²SCAN+rVV10": 3.61, "HSE06-D3(BJ)": 4.37}, "dipole_e_Å": 0.23}, {"state": "the saddle", "is": "a saddle", "energy_eV": -1.15, "lengths_Å": {"H141–O143": 1.43, "H144–N132": 1.29, "Zr112–O140": 2.21, "O143–H144": 1.23, "O140–H141": 1.07, "Zr112–N132": 2.22}, "angles_deg": {"H144–O143–H141": 84, "O140–H141–O143": 160, "O143–H144–N132": 174, "Zr112–N132–H144": 100, "H141–O140–Zr112": 111, "N132–Zr112–O140": 84}, "imaginary_wavenumber_per_cm": 863, "stiff_vibrations_per_cm": [1422, 1640, 1711, 2073, 3623, 3804], "bonded_neighbours_Å": {"Zr112": "O98 2.08, O140 2.21, O104 2.45, N114 2.11, N123 2.11, N132 2.22, C124 2.84", "N132": "H144 1.29, C133 1.46, C131 1.47, Zr112 2.22", "O140": "H142 0.97, H141 1.07, Zr112 2.21", "H141": "O140 1.07", "O143": "H145 0.96, H144 1.23", "H144": "O143 1.23, N132 1.29"}, "bader_charges_e": {"Zr112": 2.57, "N132": -1.23, "O140": -1.3, "H141": 0.65, "O143": -1.21, "H144": 0.55}, "gap_eV": {"r²SCAN+rVV10": 3.61, "HSE06-D3(BJ)": 4.49}, "dipole_e_Å": 0.37}, {"state": "the path's end", "is": "a minimum", "energy_eV": -1.76, "lengths_Å": {"H141–O143": 0.99, "H144–N132": 1.03, "Zr112–O140": 2.02, "O143–H144": 1.92, "O140–H141": 1.74, "Zr112–N132": 2.36}, "stiff_vibrations_per_cm": [1325, 1494, 1699, 3210, 3297, 3702, 3757], "bonded_neighbours_Å": {"Zr112": "O140 2.02, O98 2.11, O104 2.42, N114 2.12, N123 2.15, N132 2.36, C124 2.88", "N132": "H144 1.03, C133 1.47, C131 1.48, Zr112 2.36", "O140": "H142 0.97, Zr112 2.02", "H141": "O143 0.99", "O143": "H145 0.97, H141 0.99", "H144": "N132 1.03"}, "bader_charges_e": {"Zr112": 2.57, "N132": -1.15, "O140": -1.28, "H141": 0.62, "O143": -1.23, "H144": 0.44}, "gap_eV": {"r²SCAN+rVV10": 3.68, "HSE06-D3(BJ)": 4.4}, "dipole_e_Å": 0.44}, {"state": "the surface after the step", "is": "a minimum", "lengths_Å": {"Zr112–O140": 1.99}, "stiff_vibrations_per_cm": [3903], "bonded_neighbours_Å": {"Zr112": "O140 1.99, O98 1.99, O104 2.47, N114 2.03, N123 2.14", "O140": "H142 0.96, Zr112 1.99"}, "bader_charges_e": {"Zr112": 2.55, "O140": -1.27}, "gap_eV": {"r²SCAN+rVV10": 4.08, "HSE06-D3(BJ)": 4.96}, "band_edges_from_the_vacuum_eV": {"r²SCAN+rVV10": {"highest_filled": -5.34, "lowest_empty": -1.25}, "HSE06-D3(BJ)": {"highest_filled": -5.96, "lowest_empty": -1.0}}, "dipole_e_Å": 0.37}, {"state": "the first leaving gas", "is": "a molecule of C₂H₇N", "lengths_Å": {"H144–N132": 1.01}, "stiff_vibrations_per_cm": [1477, 3515], "bonded_neighbours_Å": {"N132": "H144 1.01, C131 1.45, C133 1.45", "H144": "N132 1.01"}, "bader_charges_e": {"N132": -1.03, "H144": 0.34}, "homo_lumo_gap_eV": {"r²SCAN+rVV10": 5.15, "HSE06-D3(BJ)": 5.6}}, {"state": "the second leaving gas", "is": "a molecule of H₂O", "lengths_Å": {"H141–O143": 0.96}, "stiff_vibrations_per_cm": [1642, 3811, 3913], "bonded_neighbours_Å": {"H141": "O143 0.96", "O143": "H141 0.96, H145 0.96"}, "bader_charges_e": {"H141": 0.57, "O143": -1.14}, "homo_lumo_gap_eV": {"r²SCAN+rVV10": 7.22, "HSE06-D3(BJ)": 7.97}}]}, "structures": {"about": "Positions in Å of the reacting groups and the atoms that hold them, with the vacuum along +z. The slab is periodic in its plane, so two bonded atoms may be printed a cell apart. The minima and saddles are r²SCAN+rVV10's.", "the path's start": "O98 1.63 11.34 13.74; O104 4.68 11.71 14.24; Zr112 2.59 11.48 15.57; N114 3.97 10.93 17.07; N123 2.71 13.61 15.84; C124 2.13 14.10 17.09; C131 -0.45 11.77 16.07; N132 0.77 11.13 16.54; C133 0.62 10.67 17.91; H134 -0.34 12.11 15.03; H135 -1.31 11.09 16.11; H136 -0.71 12.65 16.68; H137 1.53 10.18 18.25; H138 0.39 11.49 18.59; H139 -0.21 9.95 17.99; O140 2.84 9.21 15.14; H141 2.00 8.79 14.87; H142 3.59 8.77 14.70; O143 0.19 8.71 15.07; H144 0.31 9.54 15.59; H145 -0.27 8.98 14.27", "the saddle": "O98 1.59 11.34 13.76; O104 4.68 11.68 14.22; Zr112 2.64 11.41 15.55; N114 3.99 10.96 17.10; N123 2.81 13.50 15.75; C124 2.13 13.78 17.02; C131 -0.48 11.44 16.10; N132 0.74 10.70 16.46; C133 0.70 10.33 17.88; H134 -0.44 11.73 15.05; H135 -1.37 10.81 16.26; H136 -0.60 12.34 16.71; H137 1.57 9.72 18.14; H138 0.69 11.21 18.53; H139 -0.21 9.74 18.10; O140 2.93 9.27 15.09; H141 2.00 8.75 15.07; H142 3.69 8.76 14.75; O143 0.62 8.45 15.33; H144 0.62 9.56 15.86; H145 0.17 8.56 14.49", "the path's end": "O98 1.50 11.37 13.79; O104 4.69 11.72 14.24; Zr112 2.68 11.40 15.54; N114 3.82 11.10 17.30; N123 2.85 13.54 15.69; C124 2.11 13.87 16.91; C131 -0.56 11.67 16.06; N132 0.58 10.81 16.45; C133 0.52 10.45 17.87; H134 -0.48 11.92 15.01; H135 -1.51 11.17 16.26; H136 -0.53 12.60 16.65; H137 1.29 9.72 18.10; H138 0.69 11.34 18.48; H139 -0.46 10.04 18.13; O140 3.09 9.47 15.13; H141 1.72 8.42 15.38; H142 3.86 8.96 14.84; O143 0.79 8.09 15.45; H144 0.47 9.92 15.94; H145 0.56 8.01 14.52"}, "notes_on_the_results": {"doubts": ["The prepared surface is metastable. In r²SCAN+rVV10 the step before also gave a product 0.29 eV lower, in which a further proton or ligand had moved.", "One of the potential's lowest adsorbed complexes reacted as DFT relaxed it, by this step or another, so there may be a way with no barrier, or a deeper well before the saddle."]}, "run_times": ["search for the lowest product with the learned potential PET-MAD and D3(BJ), 2 runs (145 to 149 atoms): 799 to 1,215 s each on 16 vCPUs (AMD EPYC).", "first guesses at the step's saddles with the learned potential PET-MAD and D3(BJ), 2 runs (145 to 149 atoms): 532 to 627 s each on 16 vCPUs (AMD EPYC).", "relaxations with a learned potential, and not DFT, 3 runs (132 to 145 atoms): 39 to 58 s each on one shared H100.", "checks of the proposed structures with the learned potential PET-MAD and D3(BJ), 3 runs (145 to 149 atoms): 53 to 658 s each on 8 vCPUs (AMD EPYC, Intel Xeon).", "r²SCAN+rVV10 relaxation in our DFT code, with the learned potential PET-MAD choosing the steps, 16 runs (112 to 145 atoms): 32 to 480 s each on 16 vCPUs (AMD EPYC, Intel Xeon).", "r²SCAN+rVV10 single point in our DFT code, with a search for lower electronic states, 19 runs (112 to 145 atoms): 43 to 335 s each on 16 vCPUs (AMD EPYC, AMD EPYC 9755, Intel Xeon).", "r²SCAN+rVV10 relaxation of a molecule in our DFT code, with the learned potential PET-MAD choosing the steps (37 atoms): 56 s on 16 vCPUs (AMD EPYC).", "r²SCAN+rVV10 single point of a molecule in our DFT code, with a search for lower electronic states (37 atoms): 48 s on 16 vCPUs (AMD EPYC).", "search for the step's paths with the learned potential PET-MAD and D3(BJ) (145 atoms): 6,856 s on 16 vCPUs (AMD EPYC).", "searches for saddles and their ends with a learned potential, and not DFT, 3 runs (145 atoms): 21 to 411 s each on one shared H100.", "turning groups about their bonds, with no energies: 4 s on 4 vCPUs (Intel Xeon).", "r²SCAN+rVV10 relaxation of a molecule in our DFT code, with the learned potential PET-MAD choosing the steps, 4 runs (3 to 10 atoms): 12 to 35 s each on 8 vCPUs (AMD EPYC).", "r²SCAN+rVV10 single point of a molecule in our DFT code, with a search for lower electronic states, 4 runs (3 to 10 atoms): 15 to 52 s each on 8 vCPUs (AMD EPYC).", "r²SCAN+rVV10 search for saddles and their ends in our DFT code, with the learned potential PET-MAD choosing the steps (145 atoms): 2,204 s on 16 vCPUs (Intel Xeon).", "rev-vdW-DF2 single point of a molecule in our DFT code, with a search for lower electronic states, 3 runs (3 to 10 atoms): 11 to 24 s each on 8 vCPUs (AMD EPYC).", "RPBE single point of a molecule in our DFT code, with a search for lower electronic states, 3 runs (3 to 10 atoms): 6 to 16 s each on 8 vCPUs (AMD EPYC).", "HSE06-D3(BJ) single point of a molecule in our DFT code, with a search for lower electronic states, 3 runs (3 to 10 atoms): 12 to 20 s each on 8 vCPUs (AMD EPYC, Intel Xeon).", "ωB97M-V single point of a molecule in our DFT code, with a search for lower electronic states, 3 runs (3 to 10 atoms): 34 to 49 s each on 8 vCPUs (AMD EPYC).", "rev-vdW-DF2 single point in our DFT code, with a search for lower electronic states (139 atoms): 42 s on 16 vCPUs (AMD EPYC).", "RPBE single point in our DFT code, with a search for lower electronic states (139 atoms): 24 s on 16 vCPUs (AMD EPYC).", "HSE06-D3(BJ) single point in our DFT code, with a search for lower electronic states (139 atoms): 14 s on one H200.", "ωB97M-V single point in our DFT code, with a search for lower electronic states (139 atoms): 27 s on one H200.", "rev-vdW-DF2 single points on 4 structures in our DFT code, with a search for lower electronic states (145 atoms): 544 s on 16 vCPUs (Intel Xeon).", "RPBE single points on 4 structures in our DFT code, with a search for lower electronic states (145 atoms): 132 s on 16 vCPUs (AMD EPYC).", "HSE06-D3(BJ) single points on 4 structures in our DFT code, with a search for lower electronic states (145 atoms): 84 s on one H100.", "ωB97M-V single points on 4 structures in our DFT code, with a search for lower electronic states (145 atoms): 114 s on one H100.", "r²SCAN+rVV10 force constants by finite differences in our DFT code, 5 runs (132 to 145 atoms): 420 to 1,583 s each on 16 vCPUs (AMD EPYC, AMD EPYC 9755, Intel Xeon).", "r²SCAN+rVV10 force constants by finite differences in our DFT code, 3 runs (3 to 10 atoms): 35 to 133 s each on 8 vCPUs (AMD EPYC, Intel Xeon)."]}